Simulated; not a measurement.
{"material": "amorphous Ga₀.₉Al₀.₁O₀.₉₁N₀.₃₉ on Si", "family": "amorphous insulators on silicon, germanium and other cubic channels", "design": {"channel": "Si", "host": "Ga", "guest": "Al", "share": 0.1, "nitrogen": 0.3}, "what": "one cell of amorphous Ga₀.₉Al₀.₁O₀.₉₁N₀.₃₉", "formula": "Al6Ga50N22O51", "method": "Quenched from the melt with the learned potential PET-MAD, which also gave the vibrations, and relaxed with its cell in r²SCAN (our DFT code). The gap with vibrations is from one snapshot, so its difference from the gap at rest is noisy. A gap is at Γ. It passes over one filled level for every 20 anions, and up to as many empty ones that are spread over fewer than ten atoms. The optical permittivity is from r²SCAN in VASP.", "check_against_measurements": {"summary": "This method failed its check, against internal photoemission from one group on 12 channels and photoemission from seven groups on silicon. Between channels, a change in the insulator's conduction edge over the channel's valence edge was 0.68 eV off (root mean square), where 0.5 was allowed and predicting no change gives 0.70. A change of insulator was 0.69 eV off for electrons, against 0.64, and 0.87 for holes, against 0.92. Without silica, both were about twice as far off as predicting no change. Against internal photoemission, the conduction edges of insulators other than silica lay 0.5 eV too low on silicon, on average, and 0.5 eV too high on germanium. Barriers for holes were 0.7 eV too high on average, and Al₂O₃'s and HfO₂'s on silicon 0.9 to 2.3 eV too high. Nine of the alloy channels weren't compared, SiGe among them. The channel's gap, which the barrier for electrons subtracts, is unchecked, as are the density, the permittivity and the bonds.", "properties": {}}, "caveats": ["By our own rule, a cell is partly crystallised if its cations' strongest Bragg peak is over half a perfect crystal's. Glassy ones have 0.15 to 0.4 of it, and some lie between.", "The hybrid's gaps of these glasses can miss those of real films by about 2 eV either way. Silica's is 9.9 eV against a measured 8.9 (Afanas'ev and Stesmans, 2000)."], "quench_ps": 15.0, "partly_crystallised": false, "density_g_cm3": 4.854, "optical_permittivity_zz": 3.926, "gap_ev": {"r2scan": 1.952, "hse06": 2.886, "dielectric_dependent_pbe0": 3.653, "dielectric_dependent_pbe0_with_vibrations": 3.387}, "cations": {"Al": {"anions_around": 4.333, "median_bond_angstrom": 1.815}, "Ga": {"anions_around": 4.2, "median_bond_angstrom": 1.901}}, "largest_force_left_ev_angstrom": 0.04, "structure_from_learned_potential": {"lattice_angstrom": [[11.787, 0.0, 0.0], [0.0, 11.787, 0.0], [0.0, 0.0, 11.787]], "sites_fractional": [["O", 0.1499, 0.3986, 0.6964], ["Ga", 0.6269, 0.4574, 0.3682], ["O", 0.6739, 0.9812, 0.0087], ["Ga", 0.2008, 0.0832, 0.0576], ["O", 0.496, 0.1642, 0.9291], ["O", 0.7292, 0.2005, 0.0174], ["O", 0.5208, 0.6289, 0.9097], ["O", 0.3901, 0.8908, 0.6061], ["Ga", 0.4148, 0.4186, 0.7079], ["Ga", 0.2641, 0.7027, 0.3523], ["O", 0.9789, 0.5323, 0.2668], ["O", 0.5649, 0.7338, 0.241], ["N", 0.6988, 0.4625, 0.9552], ["O", 0.3446, 0.5699, 0.071], ["Ga", 0.8854, 0.7109, 0.7366], ["O", 0.3989, 0.7283, 0.4232], ["Ga", 0.4218, 0.8838, 0.4498], ["O", 0.582, 0.3036, 0.4158], ["Ga", 0.051, 0.2805, 0.4464], ["Ga", 0.0906, 0.5206, 0.6166], ["Al", 0.6424, 0.0699, 0.5802], ["Ga", 0.28, 0.0058, 0.5781], ["Ga", 0.893, 0.9417, 0.5713], ["Ga", 0.8222, 0.179, 0.7157], ["Ga", 0.1149, 0.4795, 0.3352], ["Ga", 0.1057, 0.9388, 0.3811], ["N", 0.8193, 0.8499, 0.8077], ["Ga", 0.1628, 0.8361, 0.137], ["Ga", 0.184, 0.7009, 0.769], ["Ga", 0.9469, 0.187, 0.0899], ["O", 0.9649, 0.5571, 0.7026], ["N", 0.9074, 0.3489, 0.0778], ["O", 0.1105, 0.3353, 0.9201], ["O", 0.9714, 0.1307, 0.9399], ["Ga", 0.8462, 0.4598, 0.7278], ["O", 0.5513, 0.1663, 0.1682], ["O", 0.7377, 0.9535, 0.591], ["O", 0.5872, 0.8534, 0.4571], ["N", 0.699, 0.7416, 0.0301], ["Ga", 0.3623, 0.151, 0.8231], ["Ga", 0.7911, 0.8544, 0.9665], ["N", 0.7511, 0.598, 0.7388], ["N", 0.0362, 0.4477, 0.4787], ["O", 0.7889, 0.4279, 0.5778], ["Ga", 0.5605, 0.7081, 0.402], ["Ga", 0.9303, 0.9387, 0.1553], ["Ga", 0.2358, 0.2646, 0.6531], ["Ga", 0.3671, 0.6134, 0.918], ["O", 0.3652, 0.982, 0.8291], ["Ga", 0.6077, 0.9859, 0.3603], ["O", 0.3249, 0.0858, 0.1577], ["O", 0.1388, 0.4392, 0.1243], ["O", 0.3609, 0.35, 0.5732], ["O", 0.0793, 0.9372, 0.2211], ["Ga", 0.855, 0.4325, 0.2096], ["N", 0.1749, 0.6573, 0.6204], ["Ga", 0.1998, 0.5871, 0.133], ["O", 0.4489, 0.8438, 0.0344], ["O", 0.3211, 0.5174, 0.8035], ["Ga", 0.7033, 0.0803, 0.1388], ["Ga", 0.7366, 0.2548, 0.4412], ["O", 0.2934, 0.1647, 0.9664], ["Ga", 0.6588, 0.5422, 0.6086], ["Ga", 0.757, 0.5876, 0.0251], ["Ga", 0.9221, 0.9894, 0.8589], ["O", 0.1264, 0.5423, 0.9169], ["N", 0.779, 0.3945, 0.3457], ["O", 0.3792, 0.2071, 0.3691], ["N", 0.5616, 0.4616, 0.7064], ["Al", 0.8777, 0.0869, 0.3543], ["O", 0.9088, 0.2213, 0.4205], ["O", 0.9255, 0.5911, 0.0057], ["O", 0.2931, 0.7892, 0.2145], ["O", 0.1361, 0.169, 0.7588], ["N", 0.3613, 0.3144, 0.1547], ["N", 0.4598, 0.9543, 0.303], ["O", 0.8662, 0.7936, 0.2118], ["O", 0.1341, 0.3212, 0.3187], ["Ga", 0.2026, 0.2995, 0.177], ["O", 0.7479, 0.0772, 0.8139], ["N", 0.0899, 0.6995, 0.1029], ["N", 0.8709, 0.3115, 0.8017], ["Ga", 0.7053, 0.7895, 0.1872], ["Ga", 0.5642, 0.7747, 0.9476], ["O", 0.1053, 0.1826, 0.1288], ["O", 0.3254, 0.3112, 0.7981], ["Al", 0.2062, 0.4219, 0.8373], ["O", 0.5621, 0.842, 0.8044], ["O", 0.5704, 0.0296, 0.7056], ["N", 0.9304, 0.0527, 0.6981], ["N", 0.2561, 0.985, 0.4195], ["Ga", 0.0947, 0.7811, 0.5648], ["Ga", 0.49, 0.2744, 0.2736], ["Al", 0.4175, 0.1824, 0.0684], ["O", 0.7225, 0.1973, 0.5946], ["Ga", 0.941, 0.658, 0.1738], ["O", 0.1312, 0.7755, 0.4081], ["Al", 0.4634, 0.9303, 0.7294], ["Ga", 0.3433, 0.0636, 0.3111], ["Ga", 0.3224, 0.8785, 0.9359], ["N", 0.9357, 0.9045, 0.0014], ["N", 0.9622, 0.9841, 0.4335], ["N", 0.6311, 0.5839, 0.4588], ["Ga", 0.788, 0.3346, 0.9587], ["Ga", 0.0295, 0.4378, 0.0103], ["O", 0.1429, 0.9348, 0.6246], ["N", 0.3438, 0.1358, 0.6478], ["Ga", 0.8789, 0.4562, 0.4559], ["N", 0.2502, 0.5552, 0.288], ["N", 0.2766, 0.7386, 0.8869], ["Ga", 0.6405, 0.1107, 0.9212], ["Ga", 0.3844, 0.4707, 0.1896], ["O", 0.1303, 0.1927, 0.5428], ["Al", 0.0464, 0.6682, 0.9517], ["Ga", 0.0737, 0.0804, 0.6438], ["O", 0.7285, 0.0981, 0.3885], ["O", 0.9401, 0.7908, 0.6008], ["Ga", 0.4303, 0.2107, 0.5201], ["Ga", 0.4456, 0.8397, 0.1939], ["O", 0.5297, 0.0819, 0.4863], ["O", 0.6892, 0.9419, 0.2301], ["Ga", 0.6252, 0.53, 0.833], ["Ga", 0.0212, 0.2406, 0.838], ["Ga", 0.6962, 0.9245, 0.7453], ["O", 0.0332, 0.7392, 0.8233], ["N", 0.868, 0.088, 0.1925], ["O", 0.1998, 0.9333, 0.0186], ["O", 0.79, 0.5764, 0.1788], ["O", 0.5237, 0.4386, 0.2511]]}, "structure_after_r2scan": {"lattice_angstrom": [[11.784, 0.179, 0.066], [0.179, 11.693, -0.088], [0.066, -0.088, 11.851]], "sites_fractional": [["O", 0.1489, 0.4001, 0.6979], ["Ga", 0.6255, 0.455, 0.367], ["O", 0.6767, 0.9851, 0.0083], ["Ga", 0.2015, 0.0825, 0.0597], ["O", 0.4938, 0.165, 0.9315], ["O", 0.728, 0.2051, 0.0195], ["O", 0.5198, 0.6318, 0.9087], ["O", 0.3939, 0.8891, 0.6039], ["Ga", 0.4143, 0.4173, 0.7084], ["Ga", 0.2686, 0.7004, 0.3487], ["O", 0.9769, 0.5342, 0.2682], ["O", 0.5684, 0.7329, 0.2389], ["N", 0.6979, 0.4657, 0.9553], ["O", 0.3445, 0.5643, 0.0685], ["Ga", 0.8864, 0.7101, 0.7357], ["O", 0.4033, 0.7256, 0.4177], ["Ga", 0.4224, 0.8823, 0.4466], ["O", 0.5846, 0.3038, 0.4139], ["Ga", 0.0496, 0.2819, 0.4455], ["Ga", 0.0892, 0.5206, 0.6152], ["Al", 0.6439, 0.0705, 0.5792], ["Ga", 0.2795, 0.0034, 0.5788], ["Ga", 0.8948, 0.9403, 0.5714], ["Ga", 0.8197, 0.1794, 0.717], ["Ga", 0.114, 0.4811, 0.3353], ["Ga", 0.1078, 0.9363, 0.3817], ["N", 0.8213, 0.8516, 0.8078], ["Ga", 0.1656, 0.8346, 0.136], ["Ga", 0.1869, 0.6931, 0.7709], ["Ga", 0.9453, 0.1873, 0.0914], ["O", 0.962, 0.5567, 0.7025], ["N", 0.906, 0.3503, 0.0779], ["O", 0.1058, 0.3376, 0.9166], ["O", 0.9698, 0.1291, 0.9409], ["Ga", 0.845, 0.4591, 0.7269], ["O", 0.5517, 0.1646, 0.1693], ["O", 0.7399, 0.952, 0.592], ["O", 0.5901, 0.8536, 0.4534], ["N", 0.6999, 0.7451, 0.0273], ["Ga", 0.3605, 0.1507, 0.8257], ["Ga", 0.7904, 0.8582, 0.9657], ["N", 0.747, 0.5988, 0.7381], ["N", 0.0335, 0.4507, 0.4776], ["O", 0.7908, 0.4249, 0.5774], ["Ga", 0.5662, 0.7075, 0.3989], ["Ga", 0.9324, 0.9373, 0.1535], ["Ga", 0.2326, 0.2636, 0.6555], ["Ga", 0.3676, 0.6118, 0.919], ["O", 0.365, 0.9818, 0.8278], ["Ga", 0.6074, 0.9873, 0.3594], ["O", 0.3245, 0.085, 0.1589], ["O", 0.1356, 0.4375, 0.1232], ["O", 0.3604, 0.3489, 0.576], ["O", 0.0797, 0.9367, 0.2227], ["Ga", 0.8534, 0.4356, 0.2096], ["N", 0.1779, 0.6525, 0.6212], ["Ga", 0.1977, 0.5831, 0.1282], ["O", 0.4487, 0.8474, 0.034], ["O", 0.3188, 0.5188, 0.8022], ["Ga", 0.7037, 0.0824, 0.1402], ["Ga", 0.7391, 0.2557, 0.444], ["O", 0.2919, 0.1642, 0.9693], ["Ga", 0.6567, 0.5398, 0.6088], ["Ga", 0.7578, 0.5899, 0.0239], ["Ga", 0.9255, 0.9856, 0.858], ["O", 0.1303, 0.5449, 0.9201], ["N", 0.78, 0.3951, 0.3441], ["O", 0.3791, 0.2073, 0.3714], ["N", 0.5607, 0.4599, 0.707], ["Al", 0.8787, 0.0853, 0.3546], ["O", 0.9092, 0.2208, 0.4208], ["O", 0.927, 0.5902, 0.0047], ["O", 0.2959, 0.7883, 0.2136], ["O", 0.135, 0.167, 0.7592], ["N", 0.3604, 0.313, 0.1582], ["N", 0.4603, 0.9542, 0.3034], ["O", 0.8657, 0.7968, 0.2109], ["O", 0.1344, 0.3207, 0.3193], ["Ga", 0.2015, 0.2985, 0.1772], ["O", 0.7438, 0.0806, 0.813], ["N", 0.0888, 0.7005, 0.1041], ["N", 0.8693, 0.3116, 0.8027], ["Ga", 0.7057, 0.7906, 0.1844], ["Ga", 0.5652, 0.7768, 0.9454], ["O", 0.1031, 0.1838, 0.1299], ["O", 0.3246, 0.3108, 0.8004], ["Al", 0.2043, 0.4234, 0.8381], ["O", 0.5654, 0.8434, 0.8033], ["O", 0.5683, 0.0312, 0.7023], ["N", 0.9304, 0.0512, 0.6992], ["N", 0.2572, 0.9838, 0.4201], ["Ga", 0.0995, 0.7796, 0.5668], ["Ga", 0.4887, 0.2734, 0.2763], ["Al", 0.4161, 0.1816, 0.0702], ["O", 0.7219, 0.1978, 0.596], ["Ga", 0.9412, 0.6591, 0.1749], ["O", 0.1363, 0.7739, 0.4103], ["Al", 0.4653, 0.9304, 0.7266], ["Ga", 0.3412, 0.0646, 0.3119], ["Ga", 0.3233, 0.8785, 0.9338], ["N", 0.9378, 0.8998, 0.9998], ["N", 0.9637, 0.9828, 0.4349], ["N", 0.6358, 0.5825, 0.4591], ["Ga", 0.7885, 0.3357, 0.9595], ["Ga", 0.0263, 0.4396, 0.0113], ["O", 0.1442, 0.9336, 0.6246], ["N", 0.3412, 0.1341, 0.6478], ["Ga", 0.875, 0.4611, 0.4536], ["N", 0.2488, 0.5535, 0.2835], ["N", 0.2773, 0.739, 0.8863], ["Ga", 0.6409, 0.116, 0.9246], ["Ga", 0.3818, 0.4698, 0.1914], ["O", 0.126, 0.1952, 0.5454], ["Al", 0.0445, 0.6728, 0.9532], ["Ga", 0.072, 0.0813, 0.6436], ["O", 0.7303, 0.096, 0.3918], ["O", 0.9438, 0.7892, 0.6013], ["Ga", 0.4259, 0.207, 0.5219], ["Ga", 0.4466, 0.84, 0.1929], ["O", 0.5319, 0.0837, 0.4863], ["O", 0.6873, 0.9442, 0.2274], ["Ga", 0.6251, 0.5307, 0.832], ["Ga", 0.0187, 0.2386, 0.8404], ["Ga", 0.6973, 0.9279, 0.7457], ["O", 0.0343, 0.7365, 0.8223], ["N", 0.8675, 0.0884, 0.1929], ["O", 0.1999, 0.9326, 0.0194], ["O", 0.7895, 0.5815, 0.1773], ["O", 0.521, 0.4384, 0.2531]]}, "run_times": ["r²SCAN and HSE06 on the channel's crystal in our DFT code (8 atoms): 26 s on 16 vCPUs (Intel Xeon).", "melt, quench and vibrations of the glass with PET-MAD, 6 runs (129 atoms): 1,239 to 4,733 s each on 4 vCPUs (AMD EPYC, Intel Xeon).", "r²SCAN relaxation of the glass in our DFT code, 6 runs (129 atoms): 116 to 1,002 s each on 16 vCPUs (AMD EPYC, Intel Xeon).", "levels of the glass in our DFT code, once with HSE06 and twice with dielectric-dependent PBE0, 6 runs (129 atoms): 725 to 1,958 s each on 16 vCPUs (AMD EPYC, Intel Xeon).", "melt and quench of the insulator on the channel with PET-MAD, 10 runs (247 atoms): 1,056 to 2,145 s each on 16 vCPUs (AMD EPYC).", "r²SCAN relaxation of the stack in our DFT code, 10 runs (247 atoms): 146 to 595 s each on 16 vCPUs (AMD EPYC, Intel Xeon)."]}